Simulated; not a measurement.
{"formula": "Zr3Co3Zn", "space_group": "Cmcm", "property": "electric field gradients and quadrupole couplings", "method": {"name": "r²SCAN", "program": "dft", "known_error": "In our tests on 74 crystals, 83 quadrupole couplings of various elements lay typically 10% from the measured ones, and within 25% four times in five, though small ones can be far off."}, "notes": ["The gradients are for atoms at rest. Vzz is the tensor's principal value of largest size. A coupling is the size of eQVzz/h, for the isotope's tabulated quadrupole moment Q (Stone, IAEA, INDC(NDS)-0833, 2021). A site's number counts its element's sites in the structure's order.", "The remaining notes are on the crystal's structure and ground state.", "r²SCAN puts the magnetic metals Cr, Fe and Co too low in energy beside many of their compounds, so one that has been made can seem unstable, most of all where that element is among its competing phases."], "caution": "Some of these results are doubtful; see the notes after them.", "values": {"sites": {"Zr1": {"Vzz_1e21_V_per_m2": 2.09, "asymmetry": 0.41, "isotope": "91Zr", "quadrupole_coupling_size_MHz": 8.89, "highest_NQR_line_MHz": 2.58}, "Zr2": {"Vzz_1e21_V_per_m2": 3.86, "asymmetry": 0.07, "isotope": "91Zr", "quadrupole_coupling_size_MHz": 16.4, "highest_NQR_line_MHz": 4.92}, "Co1": {"Vzz_1e21_V_per_m2": 4.52, "asymmetry": 0.74, "Vzz_axis": "along b (towards a neighbouring Zr)", "isotope": "59Co", "quadrupole_coupling_size_MHz": 45.9, "highest_NQR_line_MHz": 9.26}, "Co2": {"Vzz_1e21_V_per_m2": 3.1, "asymmetry": 0.17, "Vzz_axis": "at 77° to its shortest bond (to Co)", "isotope": "59Co", "quadrupole_coupling_size_MHz": 31.5, "highest_NQR_line_MHz": 6.73}, "Zn": {"Vzz_1e21_V_per_m2": 8.7, "asymmetry": 0.51, "isotope": "67Zn", "quadrupole_coupling_size_MHz": 25.7, "highest_NQR_line_MHz": 7.37}}}, "structure": {"cell": {"a": 4.01, "b": 9.072, "c": 12.137}, "sites": [["Zr", "4c", 0, 0.0159, 0.25], ["Zr", "8f", 0, 0.3016, 0.1043], ["Co", "4c", 0, 0.7452, 0.25], ["Co", "8f", 0, 0.4059, 0.5939], ["Zn", "4a", 0, 0, 0]], "relaxed_in": "r²SCAN", "starting_structure": "a calculated one from the Alexandria database"}, "ground_state": {"method": "r²SCAN", "program": "dft", "energy_above_hull_meV_per_atom": 82, "magnetic_order": "none"}, "notes_on_the_results": {"notes": ["By Löwdin's projections, Co1's d orbitals hold 7.92 electrons, and dxy + dx²−y² − (dxz + dyz)/2 − dz² is +0.06, with z along the axis of Vzz; Co2's d orbitals hold 8.00 electrons, and dxy + dx²−y² − (dxz + dyz)/2 − dz² is −0.06, with z along the axis of Vzz. These counts move charge from anions to cations, so they compare only between sites with like neighbours, and to about 0.03 electron. A positive imbalance makes Vzz more positive, but uneven p orbitals, which aren't counted, often outweigh it.", "At Zr1, Zr2 and Zn, a coarser mesh of k-points may change the gradient by up to a quarter, or by 0.04 × 10²¹ V/m² where it is small."]}, "run_times": {"this_property": ["r²SCAN single point with electric field gradients, 2 runs (14 atoms): 16 s (384 k-points) and 31 s (882 k-points) on 16 vCPUs (AMD EPYC).", "r²SCAN single point (14 atoms, 384 k-points): 22 s on 16 vCPUs (AMD EPYC).", "Together these used 18 vCPU-minutes."]}}